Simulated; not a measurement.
{"material": "amorphous SiO₂/largely crystalline HfO₂ with an oxide layer of 50% V and 50% Y", "family": "dipole layers between amorphous silica and largely crystalline hafnia", "design": {"dopant": "V", "codopant": "Y", "share": 50}, "added_cations_1e14_per_cm2": {"V": 3.63, "Y": 3.63}, "method": "Learned potentials made this structure. NEP89 quenched the two films, and PET-MAD relaxed them, and then, with every mass set to 25 u, melted the middle of the stack at 5000 K, held it at 3200 K for 4.5 ps, cooled it to 1400 K in 9 ps and then to 100 K, and relaxed it. r²SCAN at 500 eV (PAW, Γ point, dipole correction) then relaxed it for up to 12 steps, towards 0.12 eV/Å. Atoms tagged 0 stayed where the potentials put them, and those tagged 2 moved as one body. The undoped stacks' and crystalline oxides' values were calculated beforehand in the DFT code, with the same PAW files. A threshold shift is the vacuum step of a blank, which is the same stack with a layer of HfO₂, less this stack's.", "check_against_measurements": "This method missed its check: for six elements, differences between mean shifts were 0.32 V off, where 0.25 was allowed and predicting no change gives 0.44. That supports a large change's direction, and not its size. The other quantities are unchecked. No measured shift was compared for V. Measured with Y alone, in other stacks: −0.14 V for 0.1 nm of its oxide, and −0.22 V for 0.7 nm (Zheng et al., IEEE Transactions on Electron Devices, 2022).", "limits": "There is no silicon channel, gate metal or fixed charge, and the layer was put at the interface by hand. The potentials have no explicit long-range electrostatics. PET-MAD's energies favour large dipoles more than r²SCAN's do, so it probably exaggerates differences between layers. The slab's free faces can set its gap. The melt's height is fixed by an assumed volume for each oxide, which the added thickness mostly repeats.", "note": "This is one small glass. Its step scatters from glass to glass by 0.6 to 1.2 V, depending on the layer, so only the mean of many is a prediction. A state's shares are as the DFT code divides it among the atoms, and another division would give other shares.", "zero_of_the_shifts": "The blank only adds HfO₂ to HfO₂, which should shift nothing, yet its vacuum step lies 0.26 ± 0.05 V from that of the stack with no layer, for an unknown cause. So the zero of these shifts is unsure by about that much, and those from the blank were mostly more negative than the measured ones. This layer's mean shift is negative from the blank and positive from the stack with no layer, so the calculation doesn't show which way it moves a threshold.", "threshold_shift_of_all_cells_V": {"mean": -0.261, "standard_error": 0.068, "cells": 127, "mean_from_the_stack_with_no_layer": 0.007}, "r2SCAN": {"vacuum_step_hafnia_less_silica_eV": -3.393, "slab_gap_eV": 1.164, "highest_filled_state_shares": {"Si": 0.04, "O": 0.95, "Hf": 0.0, "Y": 0.01, "V": 0.0}, "lowest_empty_state_shares": {"Si": 0.01, "O": 0.3, "Hf": 0.02, "Y": 0.01, "V": 0.67}, "threshold_shift_V": 1.609, "largest_force_left_eV_per_angstrom": 0.106, "dopants": {"V": {"effective_coordination_number": 3.82, "oxygen_bond_angstrom": 1.71, "share_of_its_oxygens_on_Si": 0.12, "share_of_its_oxygens_on_Hf": 0.56}, "Y": {"effective_coordination_number": 4.82, "oxygen_bond_angstrom": 2.255, "share_of_its_oxygens_on_Si": 0.5, "share_of_its_oxygens_on_Hf": 0.28}}, "Si_O_Si_bridges": 41, "oxygens_on_one_Si": 14, "O_O_bonds": 0}, "structure_from_the_learned_potentials": {"cell_angstrom": [10.5, 10.5, 30.0], "elements": "Si Si Si O O Si O Si O O O O O Si O Si O Si O O O Si O O Si O O O O O Si Si Si O Si Si O Si O O O O Si O Si O O O O O Si Si O O O Si Si O O O Si O O Si O O O O O O O O O O Hf O Hf Hf Hf O O Hf O O O O O O Hf Hf O Hf Hf O O Hf Hf O O Hf Hf Hf O O O Hf O Hf O Hf Hf O O O O O Hf O O Hf O O O O O O O O O O Hf O O O O O Hf O O Hf O O O Hf O O Y O O Y Y V V O O O O O O O V Y O O O O V O", "tags": "011111111000010101011101111100100011001111100111110000000001000010010111211122221121122112212122121221212111221211121122111121211211222121222221111111111111111111111111", "positions_angstrom": [[6.223, 4.49, 6.691], [5.758, 4.333, 9.753], [8.25, 2.749, 10.63], [2.21, 2.206, 11.013], [8.928, 2.66, 14.628], [1.116, 5.696, 10.955], [0.922, 5.014, 9.489], [9.374, 6.58, 13.025], [10.218, 5.966, 11.789], [4.187, 0.811, 6.04], [7.568, 8.087, 6.142], [6.368, 3.982, 8.219], [7.666, 4.291, 5.943], [1.435, 3.215, 16.647], [9.73, 7.758, 7.623], [5.435, 9.938, 11.429], [4.166, 2.169, 8.234], [9.796, 9.79, 13.632], [9.373, 4.705, 7.877], [8.493, 2.169, 12.101], [4.987, 10.118, 12.962], [1.177, 0.227, 15.659], [4.89, 8.663, 6.495], [8.749, 6.39, 16.572], [8.107, 1.735, 13.582], [5.531, 5.928, 9.921], [5.297, 8.396, 10.941], [6.979, 10.274, 11.001], [3.679, 10.112, 8.334], [10.27, 10.38, 7.351], [7.462, 0.119, 9.478], [9.988, 9.17, 8.364], [6.169, 7.696, 6.951], [6.127, 0.39, 8.516], [5.154, 7.47, 9.623], [3.135, 3.435, 11.437], [9.416, 6.224, 5.593], [9.2, 7.764, 6.088], [6.953, 3.727, 10.686], [2.236, 4.796, 11.713], [9.638, 5.556, 14.251], [7.734, 6.508, 12.757], [2.232, 8.413, 9.896], [8.571, 9.499, 9.042], [10.389, 3.931, 8.89], [3.585, 7.678, 9.159], [8.153, 1.571, 9.533], [8.285, 0.063, 13.75], [1.616, 7.182, 10.721], [6.531, 1.869, 13.902], [9.216, 4.729, 6.247], [3.746, 9.859, 6.714], [6.428, 7.874, 8.574], [5.076, 3.48, 6.085], [2.205, 9.547, 6.173], [0.645, 10.102, 6.017], [0.906, 2.618, 6.348], [0.977, 9.071, 8.985], [0.717, 1.18, 5.545], [4.372, 3.736, 10.368], [3.995, 2.358, 6.614], [5.842, 6.102, 6.652], [2.51, 2.918, 6.222], [4.596, 0.791, 8.997], [4.608, 0.646, 10.607], [0.59, 2.769, 7.968], [10.373, 3.712, 5.671], [5.054, 5.747, 13.451], [10.183, 8.895, 5.322], [3.786, 2.958, 12.88], [9.629, 8.174, 13.383], [10.18, 6.292, 18.822], [9.777, 4.655, 22.856], [8.012, 1.035, 20.723], [0.765, 4.547, 19.303], [4.487, 8.48, 20.552], [1.028, 0.52, 23.149], [6.277, 8.429, 24.246], [2.773, 3.182, 24.248], [6.277, 9.902, 22.856], [3.826, 6.468, 16.38], [9.923, 2.016, 20.547], [6.277, 1.93, 22.663], [1.059, 0.682, 20.978], [0.997, 8.447, 20.428], [4.525, 1.886, 24.621], [1.027, 1.89, 24.621], [9.986, 0.714, 18.969], [6.154, 2.037, 20.59], [9.777, 3.184, 24.248], [2.778, 9.905, 22.862], [9.778, 7.226, 20.615], [6.274, 3.181, 24.247], [0.915, 7.245, 16.483], [1.027, 7.138, 24.621], [9.78, 8.433, 24.25], [4.486, 9.896, 18.934], [2.777, 1.933, 22.662], [2.418, 10.16, 14.777], [4.527, 0.519, 23.147], [4.525, 5.767, 23.141], [8.269, 10.112, 18.808], [6.28, 7.179, 22.659], [6.226, 6.661, 19.094], [8.023, 1.886, 24.619], [2.838, 2.037, 20.568], [6.431, 9.503, 19.318], [8.859, 4.384, 15.607], [8.028, 7.136, 24.614], [1.026, 5.772, 23.145], [6.528, 7.816, 20.589], [1.023, 4.333, 24.674], [4.364, 3.263, 20.358], [4.686, 9.626, 16.953], [4.394, 5.929, 21.013], [4.526, 4.327, 24.669], [1.189, 9.996, 19.136], [4.542, 0.741, 21.035], [9.783, 1.935, 22.664], [2.778, 8.431, 24.248], [2.688, 4.08, 15.965], [7.446, 3.213, 17.027], [5.24, 1.846, 16.019], [9.588, 3.571, 19.454], [8.025, 4.328, 24.67], [8.042, 6.281, 21.081], [9.779, 9.905, 22.861], [4.822, 4.415, 17.71], [5.731, 1.436, 18.691], [6.276, 4.652, 22.856], [2.835, 7.267, 20.402], [1.224, 1.848, 15.844], [4.528, 7.134, 24.614], [2.776, 7.182, 22.661], [9.788, 7.184, 22.662], [1.21, 3.224, 20.773], [8.026, 5.767, 23.143], [1.034, 5.918, 20.963], [2.774, 4.655, 22.859], [8.027, 0.517, 23.148], [4.529, 9.576, 24.673], [8.026, 9.577, 24.673], [1.029, 9.581, 24.678], [5.453, 4.914, 19.608], [2.659, 5.768, 18.782], [10.278, 10.081, 15.185], [6.032, 10.178, 14.85], [9.593, 3.497, 10.203], [6.241, 7.936, 14.727], [2.415, 0.515, 12.327], [2.911, 8.531, 16.346], [6.492, 1.854, 17.142], [6.466, 6.406, 13.99], [6.932, 4.986, 14.97], [0.096, 4.123, 16.764], [7.46, 0.39, 16.965], [2.66, 9.484, 10.978], [2.83, 8.554, 18.682], [6.904, 3.776, 20.158], [2.847, 0.664, 19.09], [3.381, 5.157, 17.247], [5.131, 3.536, 14.344], [1.418, 10.057, 17.12], [1.944, 3.203, 18.215], [0.292, 0.04, 12.666], [8.475, 8.745, 20.383], [9.972, 7.217, 17.301], [9.577, 8.8, 17.987]]}, "structure_after_r2SCAN": {"cell_angstrom": [10.5, 10.5, 30.0], "elements": "Si Si Si O O Si O Si O O O O O Si O Si O Si O O O Si O O Si O O O O O Si Si Si O Si Si O Si O O O O Si O Si O O O O O Si Si O O O Si Si O O O Si O O Si O O O O O O O O O O Hf O Hf Hf Hf O O Hf O O O O O O Hf Hf O Hf Hf O O Hf Hf O O Hf Hf Hf O O O Hf O Hf O Hf Hf O O O O O Hf O O Hf O O O O O O O O O O Hf O O O O O Hf O O Hf O O O Hf O O Y O O Y Y V V O O O O O O O V Y O O O O V O", "tags": "011111111000010101011101111100100011001111100111110000000001000010010111211122221121122112212122121221212111221211121122111121211211222121222221111111111111111111111111", "positions_angstrom": [[6.223, 4.49, 6.691], [5.802, 4.326, 9.749], [8.289, 2.733, 10.584], [2.227, 2.216, 10.911], [9.052, 2.565, 14.555], [1.216, 5.671, 10.88], [0.992, 4.974, 9.438], [9.517, 6.534, 12.94], [10.316, 5.936, 11.694], [4.187, 0.811, 6.04], [7.568, 8.087, 6.142], [6.368, 3.982, 8.219], [7.666, 4.291, 5.943], [1.672, 3.181, 16.441], [9.73, 7.758, 7.623], [5.472, 9.916, 11.39], [4.166, 2.169, 8.234], [9.948, 9.723, 13.589], [9.373, 4.705, 7.877], [8.632, 2.089, 12.01], [5.065, 10.068, 12.938], [1.375, 0.166, 15.522], [4.89, 8.663, 6.495], [8.998, 6.322, 16.478], [8.252, 1.651, 13.478], [5.562, 5.914, 9.939], [5.338, 8.372, 10.932], [7.005, 10.294, 10.978], [3.679, 10.112, 8.334], [10.27, 10.38, 7.351], [7.474, 0.132, 9.444], [9.988, 9.17, 8.364], [6.169, 7.696, 6.951], [6.127, 0.39, 8.516], [5.179, 7.45, 9.61], [3.172, 3.409, 11.374], [9.416, 6.224, 5.593], [9.2, 7.764, 6.088], [6.987, 3.7, 10.702], [2.319, 4.785, 11.679], [9.798, 5.488, 14.142], [7.881, 6.454, 12.674], [2.267, 8.41, 9.842], [8.571, 9.499, 9.042], [10.389, 3.931, 8.89], [3.626, 7.674, 9.118], [8.169, 1.584, 9.468], [8.437, -0.014, 13.706], [1.702, 7.159, 10.672], [6.668, 1.779, 13.735], [9.216, 4.729, 6.247], [3.746, 9.859, 6.714], [6.428, 7.874, 8.574], [5.076, 3.48, 6.085], [2.205, 9.547, 6.173], [0.645, 10.102, 6.017], [0.906, 2.618, 6.348], [0.977, 9.071, 8.985], [0.717, 1.18, 5.545], [4.428, 3.703, 10.353], [3.995, 2.358, 6.614], [5.842, 6.102, 6.652], [2.51, 2.918, 6.222], [4.596, 0.791, 8.997], [4.621, 0.638, 10.614], [0.59, 2.769, 7.968], [10.373, 3.712, 5.671], [5.237, 5.587, 13.283], [10.183, 8.895, 5.322], [3.805, 2.858, 12.811], [9.782, 8.11, 13.354], [10.547, 6.243, 18.659], [10.165, 4.625, 22.672], [8.371, 1.004, 20.54], [1.109, 4.499, 19.143], [4.838, 8.438, 20.352], [1.416, 0.49, 22.965], [6.665, 8.399, 24.062], [3.161, 3.152, 24.064], [6.665, 9.872, 22.673], [4.081, 6.413, 16.193], [10.299, 1.96, 20.365], [6.664, 1.9, 22.479], [1.456, 0.633, 20.808], [1.378, 8.399, 20.274], [4.913, 1.855, 24.437], [1.415, 1.86, 24.437], [10.362, 0.643, 18.816], [6.512, 2.024, 20.411], [10.165, 3.154, 24.064], [3.166, 9.875, 22.678], [10.13, 7.216, 20.428], [6.662, 3.151, 24.064], [1.191, 7.178, 16.284], [1.415, 7.108, 24.438], [10.168, 8.403, 24.066], [4.848, 9.824, 18.705], [3.165, 1.903, 22.479], [2.589, 10.101, 14.618], [4.914, 0.488, 22.964], [4.912, 5.737, 22.957], [8.616, 10.069, 18.652], [6.668, 7.149, 22.475], [6.601, 6.594, 18.881], [8.411, 1.856, 24.435], [3.219, 1.98, 20.386], [6.786, 9.384, 19.078], [9.042, 4.313, 15.493], [8.416, 7.106, 24.431], [1.414, 5.742, 22.961], [6.874, 7.741, 20.384], [1.411, 4.302, 24.491], [4.716, 3.224, 20.149], [4.967, 9.581, 16.726], [4.801, 5.899, 20.816], [4.913, 4.297, 24.485], [1.573, 9.946, 18.981], [4.913, 0.714, 20.873], [10.171, 1.905, 22.48], [3.166, 8.401, 24.064], [2.932, 4.029, 15.742], [7.753, 3.198, 16.988], [5.565, 1.821, 15.919], [9.934, 3.524, 19.313], [8.413, 4.298, 24.486], [8.428, 6.233, 20.899], [10.167, 9.875, 22.677], [5.111, 4.358, 17.466], [6.087, 1.335, 18.548], [6.664, 4.622, 22.672], [3.198, 7.215, 20.201], [1.427, 1.788, 15.693], [4.916, 7.104, 24.431], [3.164, 7.152, 22.477], [10.175, 7.154, 22.478], [1.586, 3.165, 20.585], [8.414, 5.737, 22.96], [1.402, 5.875, 20.797], [3.162, 4.625, 22.676], [8.414, 0.487, 22.964], [4.917, 9.545, 24.489], [8.413, 9.547, 24.49], [1.417, 9.551, 24.494], [5.777, 4.863, 19.348], [3.01, 5.715, 18.603], [10.456, 10.0, 15.141], [6.228, 10.093, 14.713], [9.616, 3.525, 10.215], [6.343, 7.829, 14.601], [2.501, 0.543, 12.215], [3.167, 8.483, 16.109], [6.836, 1.808, 17.003], [6.607, 6.306, 13.871], [7.108, 4.923, 14.879], [0.338, 4.082, 16.578], [7.825, 0.363, 16.84], [2.719, 9.458, 10.938], [3.177, 8.498, 18.485], [7.235, 3.751, 19.929], [3.228, 0.615, 18.9], [3.651, 5.084, 17.034], [5.271, 3.431, 14.148], [1.702, 9.999, 16.972], [2.243, 3.188, 17.991], [0.411, 0.017, 12.636], [8.803, 8.726, 20.276], [10.264, 7.14, 17.135], [9.874, 8.698, 17.876]]}, "run_times": ["melt and quench of 2 cells with the learned potential PET-MAD, 64 runs (168 atoms): 2,280 to 5,525 s each on 4 vCPUs (AMD EPYC, Intel Xeon).", "r²SCAN relaxation, 128 runs (168 atoms): 89 to 735 s each on 16 vCPUs (AMD EPYC, Intel Xeon).", "HSE06 single point, 4 runs (168 atoms): 454 to 712 s each on 16 vCPUs (AMD EPYC)."]}